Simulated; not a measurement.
{"formula": "InNb4O5F", "space_group": "P4/mmm", "property": "relaxed structure and formation energy", "method": {"name": "r²SCAN", "program": "dft", "known_error": "On oxides and halides in our tests, it missed measured formation enthalpies by 0.07 eV per atom and volumes by 1% on average. Its competing phases and elements may have used one too. Put on one zero, their energies agreed within 0.13 meV per atom in nine of ten, but about one magnetic run in fifty ended in another state."}, "notes": ["A learned potential took the relaxation's first steps, and DFT finished it. No distortion of lower symmetry was looked for, except any that an order of spins or orbitals brings, so the crystal may be unstable against one.", "The hull is built from a list of measured and predicted phases of these elements, in the same method. Most of those were relaxed by a learned potential and then loosely by DFT, which in a few left the potential's cell as it was.", "In our tests the cohesive energies of 22 transition metals missed by 0.4 eV per atom on average, and a compound carries its elements' errors in proportion.", "The states at the Fermi level are averaged over about 0.1 eV.", "A label such as Nb1 counts that element's sites, in the structure's order.", "Our list of phases has no other structure of this formula, so none was compared."], "values": {"formation_energy_eV_per_atom": -2.285, "energy_above_hull_meV_per_atom": 74, "cohesive_energy_eV_per_atom": 6.21, "band_gap_eV": 0.0, "states_at_fermi_level_per_eV_per_atom": 0.18, "unenhanced_sommerfeld_coefficient_mJ_per_K2_per_mol_of_atoms": 0.42, "density_g_per_cm3": 6.59, "volume_Å3_per_atom": 13.42, "magnetic_order": "none", "dimensions_of_bonding": 3, "is_polar": false, "nearest_neighbours_Å": {"Nb–O": 2.08, "Nb–F": 2.24, "In–F": 2.95}, "neighbours": {"In": "4 F at 2.95 Å [InF₄ square]", "Nb1": "4 O (2 at 2.08 and 2 at 2.10 Å) and 8 Nb (4 at 2.90 and 4 at 2.95 Å)", "Nb2": "4 O at 2.09 Å, 1 F at 2.24 Å and 4 Nb at 2.90 Å [NbO₄F square pyramid]", "O1": "4 Nb at 2.08 Å", "O2": "3 Nb (2 at 2.09 and 1 at 2.10 Å)", "F": "2 Nb at 2.24 Å (180° apart) and 4 In at 2.95 Å"}, "shortest_distances_of_other_pairs_Å": {"In–O": 3.0, "In–Nb": 3.7}, "lowest_mixture_of_other_formulas": [{"formula": "Nb2O3", "space_group": "R-3", "share_of_atoms": 0.636, "formation_energy_eV_per_atom": -2.586, "structure_is_by_analogy": true}, {"formula": "Nb2O2F3", "space_group": "C2/c", "share_of_atoms": 0.212, "formation_energy_eV_per_atom": -3.029, "structure_is_from": "the Materials Project"}, {"formula": "Nb2In5", "space_group": "P4/mbm", "share_of_atoms": 0.127, "formation_energy_eV_per_atom": -0.135, "structure_is_by_analogy": true}, {"formula": "NbO", "space_group": "Pm-3m", "share_of_atoms": 0.024, "formation_energy_eV_per_atom": -2.218, "structure_is_from": "the Materials Project"}], "energy_above_that_mixture_meV_per_atom": 74}, "structure": {"cell": {"a": 4.168, "c": 8.497}, "sites": [["In", "1a", 0, 0, 0], ["Nb", "2e", 0, 0.5, 0.5], ["Nb", "2h", 0.5, 0.5, 0.2632], ["O", "1b", 0, 0, 0.5], ["O", "4i", 0, 0.5, 0.2534], ["F", "1c", 0.5, 0.5, 0]], "relaxed_in": "r²SCAN", "before_relaxation": {"source": "a calculated one, made by putting other elements into a structure from the Materials Project or the Crystallography Open Database and relaxing it with the learned potential PET-OMat", "space_group": "P4/mmm", "cell": {"a": 4.203, "c": 8.643}, "sites": [["In", "1a", 0, 0, 0], ["Nb", "2e", 0, 0.5, 0.5], ["Nb", "2h", 0.5, 0.5, 0.2637], ["O", "1b", 0, 0, 0.5], ["O", "4i", 0, 0.5, 0.255], ["F", "1c", 0.5, 0.5, 0]]}}, "notes_on_the_results": {"notes": ["Through its 4 F, In shares edges with 4 In, and corners with 4 In (In–F–In 180°) and 8 Nb. Through its 4 O, Nb1 shares corners with 10 Nb (Nb–O–Nb 88 to 180°). Through its 4 O and 1 F, Nb2 shares corners with 4 In and 9 Nb (Nb–O/F–Nb 88 to 180°).", "The formation energy is relative to tetragonal In, bcc Nb, O₂ molecules and F₂ molecules.", "No lower state came from starting with parallel or opposed spins."]}, "run_times": {"relaxation_and_ground_state": ["r²SCAN single point, 16 runs: from 5 s (11 atoms, 128 k-points, light settings) to 75 s (22 atoms, 64 k-points, spin-polarised, light settings) on 4 vCPUs, summing to 3.9 min.", "r²SCAN relaxation, 2 runs (11 atoms): 12 s (294 k-points, 6 steps) and 19 s (576 k-points, 3 steps) on 4 vCPUs.", "r²SCAN single point with band energies (11 atoms, 294 k-points, bands at 160 k-points): 19 s on 4 vCPUs (Intel Xeon 6975P-C).", "Together these used 19 vCPU-minutes."]}}